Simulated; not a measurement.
{"formula": "SrSnSeS", "space_group": "Pmm2", "property": "phonon spectrum", "method": {"name": "harmonic phonons by finite displacements in r²SCAN+rVV10", "program": "Our DFT code for the forces and phonopy 4.13 for the interpolation, with our own scripts for the force constants and sums", "known_error": "In our tests of r²SCAN, 11 of 136 crystals with a measured structure had an imaginary mode, and in 7 crystals whose lowest mode was at 20i to 73i cm⁻¹, VASP's lay within 9 cm⁻¹ of it."}, "notes": ["The force constants are from frozen waves at 10 distinct wavevectors, on a superlattice that is at least 11 Å across.", "The LO–TO splitting is from Born charges and ε∞ found by perturbation theory in our DFT code with r²SCAN.", "The optical frequencies at Γ are without the shift of the longitudinal modes.", "The zone's boundary is listed only where a wave doubles the cell.", "The dispersion's lines are in the reciprocal axes of the conventional cell, and run from Γ up to the wave that doubles the primitive cell. A point with * is interpolated, which is least sure for the lowest branches, and can make a real mode imaginary. At ζ = 0 the longitudinal modes have their shift for that direction.", "A negative frequency is an imaginary one.", "Wavevectors q are in the reciprocal axes of the conventional cell.", "The values leave out spin–orbit coupling.", "The remaining notes are on the crystal's structure and ground state.", "With spin–orbit coupling a gap in r²SCAN+rVV10 is usually too narrow, so it needn't be nearer the real one than the gap without."], "caution": "Some of these results are doubtful; see the notes after them.", "structure": {"cell": {"a": 4.229, "b": 5.996, "c": 4.424}, "sites": [["Sr", "1a", 0, 0, 0], ["Sn", "1d", 0.5, 0.5, 0.464], ["Se", "1c", 0.5, 0, 0.4959], ["S", "1b", 0, 0.5, 0.0785]], "relaxed_in": "r²SCAN+rVV10", "starting_structure": "a calculated one from the Alexandria database"}, "values": {"has_imaginary_modes": true, "most_imaginary_frequency_cm-1": -57, "most_imaginary_at": "q = (0, 0, 1/2)", "highest_frequency_cm-1": 242, "optical_frequencies_at_gamma_cm-1": [-54, 57, 62, 92, 108, 164, 167, 179, 215], "highest_longitudinal_frequency_at_gamma_cm-1": 231, "frequencies_at_zone_boundary_cm-1": {"q = (0, 0, 1/2)": [-57, 46, 48, 77, 83, 113, 134, 157, 161, 179, 213, 228], "q = (1/2, 0, 1/2)": [-55, 60, 63, 64, 65, 98, 100, 123, 143, 174, 175, 213], "q = (1/2, 0, 0)": [-55, 64, 68, 71, 91, 117, 138, 155, 157, 195, 211, 223], "q = (0, 1/2, 0)": [43, 43, 43, 44, 103, 108, 115, 141, 163, 167, 179, 242], "q = (0, 1/2, 1/2)": [53, 63, 86, 114, 117, 132, 133, 149, 167, 177, 223, 226], "q = (1/2, 1/2, 0)": [71, 75, 92, 117, 119, 128, 136, 149, 169, 195, 211, 223], "q = (1/2, 1/2, 1/2)": [78, 82, 85, 87, 105, 105, 108, 126, 143, 172, 174, 224]}, "dispersion_cm-1": {"(ζ, 0, 0)": {"ζ = 0": [-54, 0, 0, 0, 58, 62, 92, 152, 167, 179, 215, 226], "ζ = 1/8*": [-54, 18, 23, 36, 66, 71, 90, 156, 166, 182, 214, 224], "ζ = 1/4*": [-54, 36, 47, 63, 81, 86, 101, 161, 163, 188, 213, 219], "ζ = 3/8*": [-54, 53, 62, 79, 84, 101, 133, 149, 166, 194, 212, 220], "ζ = 1/2": [-55, 64, 68, 71, 91, 117, 138, 155, 157, 195, 211, 223]}, "(0, ζ, 0)": {"ζ = 0": [0, 0, 0, 57, 62, 91, 108, 125, 164, 167, 179, 231], "ζ = 1/8*": [11, 13, 36, 57, 60, 98, 108, 126, 163, 167, 179, 233], "ζ = 1/4*": [23, 25, 54, 56, 68, 108, 110, 130, 163, 167, 179, 237], "ζ = 3/8*": [33, 35, 50, 51, 92, 108, 116, 137, 163, 167, 179, 240], "ζ = 1/2": [43, 43, 43, 44, 103, 108, 115, 141, 163, 167, 179, 242]}, "(0, 0, ζ)": {"ζ = 0": [-54, 0, 0, 0, 57, 63, 92, 108, 164, 168, 215, 224], "ζ = 1/8*": [-54, 13, 15, 35, 59, 75, 91, 124, 161, 171, 215, 224], "ζ = 1/4*": [-55, 27, 30, 58, 77, 88, 105, 149, 157, 174, 214, 225], "ζ = 3/8*": [-56, 42, 42, 72, 85, 99, 135, 143, 172, 172, 213, 227], "ζ = 1/2": [-57, 46, 48, 77, 83, 113, 134, 157, 161, 179, 213, 228]}}, "density_of_states": {"bin_width_cm-1": 20, "percent_of_modes": [1, 2, 9, 15, 11, 11, 8, 10, 14, 3, 7, 6, 0], "percent_imaginary": 2.0}, "mean_frequency_cm-1": null, "zero_point_energy_meV_per_atom": null, "vibrational_entropy_J_per_K_mol_atoms": null, "isochoric_heat_capacity_J_per_K_mol_atoms": null}, "ground_state": {"method": "r²SCAN+rVV10", "program": "our DFT code", "energy_above_hull_meV_per_atom": 61, "magnetic_order": "none"}, "notes_on_the_results": {"notes": ["There are imaginary modes at 5 of the 10 wavevectors that were calculated. The lowest calculated mode is 57i cm⁻¹ at q = (0, 0, 1/2). It has 80% of its kinetic energy on Se and 17% on Sn, and moves the atoms mostly along b. Se moves furthest. So the crystal would distort at 0 K, unless zero-point motion prevents it. Heat can make such a structure stable, which harmonic phonons can't show.", "The sums over the modes don't count as values, since they need every mode to be real. With every imaginary mode, which is 2.0% of all, taken as a real one of the same size, the sums over the zone give a mean frequency of 123 cm⁻¹, a zero-point energy of 22.8 meV per atom, and at 298 K an entropy of 41.6 and a heat capacity of 24.1 J/(K·mol of atoms).", "The remaining notes are on the crystal's structure and ground state.", "In r²SCAN+rVV10, a gap as narrow as this crystal's is often half the real one, or less."]}, "run_times": {"this_property": ["Our DFT code, r²SCAN+rVV10 single point (4 atoms, 512 k-points): 18 s on 4 vCPUs (AMD EPYC).", "Our DFT code, r²SCAN+rVV10 single point, 48 runs: from 9 s (4 atoms, 512 k-points) to 42 s (16 atoms, 128 k-points) on 16 vCPUs, summing to 15 min.", "Our DFT code, r²SCAN DFPT permittivity and Born charges with their ground state (4 atoms, 350 k-points, further k-points of its own for the field's response): 54 s on 16 vCPUs (AMD EPYC).", "phonopy, phonon spectrum and thermal properties from given force constants (4 atoms): 2 s on 4 vCPUs (AMD EPYC).", "phonopy, phonon density of states from given force constants (4 atoms): 2 s on 4 vCPUs (AMD EPYC).", "phonopy, phonon dispersion from given force constants (4 atoms): 1 s on 4 vCPUs (AMD EPYC).", "Together these used 4.2 vCPU-hours."]}}